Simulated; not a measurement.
{"fragment": "CH3", "formula": "CH3", "covered_by": "Si*, 25 in the cell, or 15.8 a nm²", "face": "PtSi(011)", "about": "Part of a network of reactions for the thermal atomic layer deposition of PtSi on itself. The slab was cut from the crystal at rev-vdW-DF2's lattice (a = 5.657, b = 3.626, c = 5.967 Å), and is 8.2 Å thick, with its lowest 50% of atoms held and Si outermost. In rev-vdW-DF2 it had the lowest surface energy of 37 endings of 9 low-index faces that aren't polar, each in its smallest cell, at chemical potentials midway between those of the film's equilibria with its two neighbouring solids. In rev-vdW-DF2's tests of this slab with Cl, CO and an adatom, a finer k-mesh than the energies' moved an energy of adsorption by up to 0.02 eV (1.4%), and more held layers by 0.11 eV (9.7%), where the percentages are of those energies' mean size.", "method": "Plane-wave PAW DFT in our DFT code. rev-vdW-DF2 made the structures and vibrations, from starts that learned potentials proposed, and r²SCAN+rVV10, optB88-vdW and RPBE are single points on those structures. optB88-vdW is close kin to rev-vdW-DF2, so their agreement shows little. RPBE has no dispersion, so it binds large fragments too weakly, to the slab and to each other. A star marks what is adsorbed. Energies are electronic, with no zero-point energy unless they say so. PET-MAD ran with D3 dispersion. The slab is Pt48Si48, with its lowest 48 atoms held, in a cell of 1.58 nm² by 27.5 Å, with a dipole correction. Its k-mesh is 2×2 shifted for structures and 2×2 shifted for energies, which are extrapolated from a Gaussian smearing of 0.2 eV. Each energy had a search for lower electronic states. rev-vdW-DF2's also tested for a magnet, and the other methods have spin only where it found one. In a bond or a structure the slab's atoms are marked (s) and the layer's (l), and z is from the slab's highest atom under the layer alone. Atoms count as bonded within 1.22 times the sum of their covalent radii plus 0.1 Å, and hollows of different stacking aren't told apart. Wavenumbers are with the slab held still, so by the reduced mass the stretch of a bond to one of its atoms is too low, by up to about half where that atom is much the lighter. The layer is held still too, so the stretch of a heavy atom's bond to one of its light atoms can be several times too low. The layer serves as the surface. Its atoms stay near their places in the lowest arrangement found in which all touch the slab, and none of the slab's moves by over about 1.8 Å. Each energy is taken against that layer alone. Whatever the equation names is added to the whole layer. Whether such a layer would form, or last at a process's temperature, isn't tested here.", "the_layer_alone_in_rev-vdW-DF2": {"copies_by_their_bonds": {"Si to 1 Pt and 1 Si": 13, "Si to 1 Si": 7, "Si to 1 Pt and 2 Si": 2, "Si to 2 Pt and 1 Si": 2, "no bond to the slab": 1}, "contacts_of_bonding_length_between_copies": {"Si–Si": 39}, "it_rebuilds_the_face": "It moves atoms of the slab by up to about 0.8 Å."}, "known_errors": ["Against 9 binding energies of H, O and small molecules on Ru, Rh and Ir, derived from measurements, the mean absolute error was 0.33 eV (29% of the mean size) in rev-vdW-DF2, 0.49 (43%) in r²SCAN+rVV10, 0.33 (29%) in optB88-vdW and 0.29 (25%) in RPBE. In rev-vdW-DF2, all of them were too strong. RPBE's error is mostly that of NH₃ and two alkanes, which it binds too weakly or not at all. In rev-vdW-DF2, 7 differences between them of over 0.2 eV (0.61 on average) were 25% off, and 100% had the right sign. So rev-vdW-DF2 missed our pass mark (0.2 eV and 25%, with differences under 50% off and 85% right in sign). Trends between faces are barely tested. No measured case had a halogen, a precursor or a large ligand, or was on Mo or a compound.", "That check is of clean faces. Among spectators only two values were checked, water's binding among O on Ru and CO's barrier to burning among O on Rh (with 0.44 of a layer, against the measured 0.5), and the mean absolute error was 0.18 eV (20% of the mean size) in rev-vdW-DF2, 0.33 (37%) in r²SCAN+rVV10, 0.18 (21%) in optB88-vdW and 0.27 (30%) in RPBE. These are too few for a pass.", "A lower arrangement may exist. A fragment that is no step's reactant has seldom had such a start.", "Of 161 random states and tops on covered faces, a search twice as long from another seed found one lower by over 0.1 eV for 29 (18%), by 1.12 eV at most, and only a higher one for 25. It found one for 1 of the 2 that had none.", "In 14 random cases with no spin in the narrower cells, VASP's r²SCAN+rVV10 gave the saddles' heights over their two ends within 0.008 eV of this program's on average (1.0% of their mean size), and 0.04 eV at worst."], "search": "The learned potential PET-MAD relaxed 32 starts, and then 16 changes to the lowest. Another learned potential relaxed the lowest again, with more starts. DFT relaxed 5 of the proposed structures.", "reaction": "CH3(g) → CH3*", "its_energy_eV": {"covered": {"rev-vdW-DF2": -2.97, "r²SCAN+rVV10": -2.84, "optB88-vdW": -3.07, "RPBE": -2.51, "range": "0.56 eV, 20% of their mean size (0.23 eV without RPBE)", "signs": "agree"}, "clean": {"rev-vdW-DF2": -3.03, "r²SCAN+rVV10": -3.08, "optB88-vdW": -2.99, "RPBE": -2.65}}, "rise_from_the_clean_face_eV": {"rev-vdW-DF2": 0.05, "r²SCAN+rVV10": 0.24, "optB88-vdW": -0.08, "RPBE": 0.14, "range": "0.32 eV, 251% of their mean size (0.32 eV without RPBE)", "signs": "differ"}, "in_rev-vdW-DF2": {"bonded": "C to 1 Si", "bonded_on_the_clean_face": "C to 1 Si", "bonds_to_the_slab_Å": {"C1–Si(l)": [1.89]}, "own_bonds_Å": {"C1–H2": 1.1, "C1–H3": 1.1, "C1–H4": 1.1}, "bader_charge_e": -0.63, "bader_charges_e": {"C1": -0.71, "H2": 0.03, "H3": 0.03, "H4": 0.03}, "work_function_eV": {"the_layer_alone": 4.58, "with_it": 4.49}, "structure_Å": "C1 0.00 0.00 4.45; H2 0.83 0.51 4.97; H3 -0.95 0.35 4.89; H4 0.09 -1.08 4.62; Si(l) 0.04 0.39 2.61"}, "doubts": ["Some of these results are doubtful; see the notes after them."], "notes_on_the_results": {"doubts": ["CH3* moves distant atoms of the slab or the layer by up to 0.87 Å, so its energy may include a change of the face itself."]}, "run_times": ["a search for a fragment's layers with the learned potential PET-MAD (124 atoms): 2,722 s on 16 vCPUs (AMD EPYC).", "anneals by molecular dynamics, and relaxations with a learned potential, and not DFT (121 atoms): 119 s on one shared H100.", "relaxations with a learned potential, and not DFT, 2 runs (121 to 125 atoms): 1 to 14 s each on one shared H100.", "rev-vdW-DF2 relaxation of a slab in our DFT code, 10 runs (121 to 125 atoms): 138 to 754 s each on 16 vCPUs (AMD EPYC, Intel Xeon).", "rev-vdW-DF2 single point on a slab in our DFT code, with a search for lower electronic states, 4 runs (121 to 125 atoms): 43 to 1,079 s each on 16 vCPUs (AMD EPYC, Intel Xeon).", "a search for a fragment's poses with the learned potential PET-MAD (125 atoms): 185 s on 16 vCPUs (Intel Xeon).", "r²SCAN+rVV10 single point on a slab in our DFT code, with a search for lower electronic states, 2 runs (121 to 125 atoms): 398 to 558 s each on 16 vCPUs (Intel Xeon).", "optB88-vdW single point on a slab in our DFT code, with a search for lower electronic states, 2 runs (121 to 125 atoms): 41 to 79 s each on 16 vCPUs (AMD EPYC).", "RPBE single point on a slab in our DFT code, with a search for lower electronic states, 2 runs (121 to 125 atoms): 62 to 249 s each on 16 vCPUs (Intel Xeon).", "rev-vdW-DF2 force constants of an adsorbate by finite differences in our DFT code (125 atoms): 2,977 s on 16 vCPUs (Intel Xeon)."]}